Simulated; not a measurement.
{"formula": "CsPbF3", "space_group": "Pm-3m", "property": "relaxed structure and formation energy", "method": {"name": "r²SCAN", "program": "dft", "known_error": "On oxides and halides in our tests, it missed measured formation enthalpies by 0.07 eV per atom and volumes by 1% on average. Its competing phases and elements may have used any of our builds. Put on one zero, their energies agreed within 0.13 meV per atom in nine of ten, but about one magnetic run in fifty ended in another state."}, "notes": ["The values with spin–orbit coupling rest on a further run, with no atom moved. All the others leave it out. In our tests on four compounds of Pb, formation energies lay 0.12 eV per atom below measured enthalpies on average without the coupling, and 0.03 below with it.", "The hull is built from a list of measured and predicted phases of these elements, in the same method. Most of those were relaxed by a learned potential and then loosely by DFT, which in a few left the potential's cell as it was.", "Without spin–orbit coupling, which lowers free atoms of Tl, Pb, Bi and Po, the cohesive energy is too high.", "The formation energy is relative to bcc Cs, fcc Pb and F₂ molecules.", "A real form can lie above another if it is made at high pressure or temperature. DFT can also misrank two forms, as r²SCAN puts rutile above anatase, and hcp Co above bcc.", "Without spin–orbit coupling, the gap in r²SCAN of a halide of Tl or Pb is typically about 10% too narrow.", "With spin–orbit coupling a gap in r²SCAN is usually too narrow, so it needn't be nearer the real one than the gap without."], "caution": "Some of these results are doubtful; see the notes after them.", "structure": {"cell": {"a": 4.832}, "sites": [["Cs", "1a", 0, 0, 0], ["Pb", "1b", 0.5, 0.5, 0.5], ["F", "3c", 0, 0.5, 0.5]], "relaxed_in": "r²SCAN", "before_relaxation": {"source": "a measured one from the Crystallography Open Database", "space_group": "Pm-3m", "cell": {"a": 4.775}, "sites": [["Cs", "1a", 0, 0, 0], ["Pb", "1b", 0.5, 0.5, 0.5], ["F", "3c", 0, 0.5, 0.5]]}}, "values": {"formation_energy_eV_per_atom": -2.696, "energy_above_hull_meV_per_atom": 13, "cohesive_energy_eV_per_atom": 3.92, "band_gap_eV": 3.18, "gap_is_direct": true, "least_direct_gap_eV": 3.18, "density_g_per_cm3": 5.84, "volume_Å3_per_atom": 22.57, "magnetic_order": "none", "formation_energy_with_spin_orbit_eV_per_atom": -2.624, "band_gap_with_spin_orbit_eV": 2.06, "least_direct_gap_with_spin_orbit_eV": 2.06, "dimensions_of_bonding": 3, "is_polar": false, "nearest_neighbours_Å": {"Pb–F": 2.42, "Cs–F": 3.42}, "neighbours": {"Cs": "12 F at 3.42 Å [CsF₁₂ cuboctahedron]", "Pb": "6 F at 2.42 Å [PbF₆ octahedron]", "F": "2 Pb at 2.42 Å (180° apart) and 4 Cs at 3.42 Å"}, "lowest_mixture_of_other_formulas": [{"formula": "Cs4Pb3F10", "space_group": "I4/mmm", "share_of_atoms": 0.85, "formation_energy_eV_per_atom": -2.715, "structure_is_from": "Alexandria"}, {"formula": "PbF2", "space_group": "Fm-3m", "share_of_atoms": 0.15, "formation_energy_eV_per_atom": -2.557, "structure_is_from": "the Materials Project"}], "energy_above_that_mixture_meV_per_atom": -5}, "measured": ["Measured at an unlisted temperature: a = 4.775 Å (Berastegui et al., Journal of Physics: Condensed Matter 13, 5077, 2001; COD 1525673). The relaxed volume is 3.6% larger.", "The measured melting point is 902 K, by differential thermal analysis (Yan et al., Crystals, 2023).", "The measured refractive index is 1.599 (Swanson et al., NBS Monograph 25, Section 8, 1970).", "Measured: density 6 g/cm³.", "Measured: volume 21.77 Å³/atom (diffraction)."], "notes_on_the_results": {"notes": ["A learned potential took the relaxation's first steps, and DFT finished it. Its relaxation looked for no distortion of lower symmetry, except any that an order of spins or orbitals brings. A separate calculation of its harmonic phonons, in the same method, gave an imaginary mode. That may mean that the crystal would distort at 0 K. These values are for the structure as given.", "Through its 6 F, Pb shares corners with 6 Pb (Pb–F–Pb 180°). That count leaves out Cs.", "The crystal lies 13 meV per atom above another structure of this formula, one built by analogy with a form of CsSnF₃, in space group Pnma. That structure has a formation energy of −2.709 eV per atom and 21.6 Å³ per atom, and is listed with 20 atoms in its primitive cell. On its own mesh of k-points, that structure's gap is 4.9 eV in r²SCAN.", "The relaxed crystal is itself among the listed phases, one from the Materials Project, and the Materials Project or the COD lists a sample in its space group.", "No moments survive from a start with parallel spins.", "The band gap is direct, at R."]}, "run_times": {"relaxation_and_ground_state": ["r²SCAN single point, 3 runs (5 atoms): from 4 s (54 k-points) to 7 s (500 k-points) on 4 vCPUs (AMD EPYC), summing to 18 s.", "r²SCAN relaxation (5 atoms, 5×5×5 k-mesh, 4 steps): 8 s on 4 vCPUs (AMD EPYC).", "r²SCAN single point with band energies, 2 runs (5 atoms, 5×5×5 k-mesh): 6 s (bands at 11 k-points) and 8 s (bands at 36 k-points) on 4 vCPUs (AMD EPYC).", "r²SCAN+SOC single point with band energies (5 atoms, 54 k-points, bands at 6 k-points): 7 s on 4 vCPUs (AMD EPYC).", "r²SCAN+SOC single point with band energies (5 atoms, 54 k-points, with a search for the band edges over many further k-points): 6 s on 16 vCPUs (AMD EPYC).", "Together these used 4.7 vCPU-minutes."]}}